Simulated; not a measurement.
{"formula": "Sr2NiPtZn6", "space_group": "Fm-3m", "property": "plasma frequency and Fermi velocity", "method": {"name": "r²SCAN", "program": "The DFT code and BoltzTraP2 26.3.1", "known_error": "In our tests on 28 metals, its plasma frequencies missed the measured ones by 13% in the median and were mostly too high, most of all in the magnets Fe and FeSn, at 1.7 and 2.6 times the measured."}, "notes": ["BoltzTraP2 interpolated the bands from 1540 irreducible k-points. The sums over the Fermi surface are at 300 K, without spin–orbit coupling. The plasma frequency is Drude's, unscreened. All electrons are taken to have one mean free path λ, which isn't calculated. Correlations that make electrons heavier are left out."], "structure": {"cell": {"a": 9.44}, "sites": [["Sr", "8c", 0.25, 0.25, 0.25], ["Ni", "4a", 0, 0, 0], ["Pt", "4b", 0.5, 0.5, 0.5], ["Zn", "24e", 0.2411, 0, 0]], "relaxed_in": "r²SCAN", "starting_structure": "a calculated one from the Alexandria database"}, "values": {"plasma_frequency_eV": 3.6, "rms_fermi_velocity_1e5_m_per_s": 5.86, "resistivity_times_mean_free_path_1e-16_ohm_m2": 24.2}, "ground_state": {"method": "r²SCAN", "program": "dft", "energy_above_hull_meV_per_atom": 79, "magnetic_order": "none"}, "notes_on_the_results": {"notes": ["On their own k-mesh, these sums have 0.30 states per eV and atom at the Fermi level."]}, "run_times": {"this_property": ["r²SCAN single point with band energies, 2 runs (10 atoms, 6×6×6 k-mesh): 12 s (bands at 45 k-points) and 14 s (bands at 20 k-points) on 4 vCPUs (AMD EPYC).", "r²SCAN single point with band energies, 9 runs (10 atoms, 6×6×6 k-mesh): from 10 s (bands at 104 k-points) to 29 s (bands at 320 k-points) on 16 vCPUs, summing to 2.6 min.", "BoltzTraP2, band interpolation and Boltzmann transport, 6 runs (10 atoms, 4 bands): from 5 s (20 irreducible k-points) to 41 s (1,540 irreducible k-points) on 4 vCPUs (AMD EPYC), summing to 77 s.", "Together these used 48 vCPU-minutes."]}}